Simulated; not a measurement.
{"formula": "LiCa3Si2N5", "space_group": "C2/c", "property": "Bader charges", "method": {"name": "r²SCAN, with Bader's analysis of the density", "program": "our DFT code", "known_error": "In our tests on over 100 crystals, our DFT code's and VASP's mean charges of an element differed by 0.01 e in the median, and by about 0.3 e at most, in perchlorates, where our DFT code's match a calculation with all the electrons."}, "notes": ["Sites are numbered by element in the order of the structure's list, and are given only where an element's atoms differ by 0.05 e or more.", "A Bader charge is not an oxidation state: in a salt it's usually smaller, and in an alloy it also counts how the atoms share the space.", "Our own script averages the atoms' charges, and gives any maximum of the density on a bond between two like atoms of a non-metal or metalloid to those atoms.", "The remaining notes are on the crystal's structure and ground state.", "The gap in r²SCAN is typically 20 to 30% too narrow, by our tests."], "values": {"mean_charges_e": {"Li": 0.88, "Ca": 1.47, "Si": 3.11, "N": -2.3}, "charges_of_unlike_sites_e": {"N1": -2.38, "N2": -2.37, "N3": -2.33, "N4": -2.23, "N5": -2.2}, "mean_basin_volumes_Å3": {"Li": 3.3, "Ca": 12.2, "Si": 3.4, "N": 17.8}}, "structure": {"cell": {"a": 5.144, "b": 20.377, "c": 10.343, "beta": 91.19}, "sites": [["Li", "4e", 0, 0.1274, 0.25], ["Li", "4e", 0, 0.656, 0.25], ["Ca", "8f", 0.2456, 0.2851, 0.1455], ["Ca", "8f", 0.246, 0.0899, 0.6441], ["Ca", "8f", 0.2488, 0.4811, 0.632], ["Si", "8f", 0.1902, 0.1966, 0.452], ["Si", "8f", 0.2029, 0.3952, 0.9618], ["N", "8f", 0.1265, 0.3717, 0.5771], ["N", "8f", 0.1282, 0.1763, 0.088], ["N", "8f", 0.2281, 0.2259, 0.6163], ["N", "8f", 0.2335, 0.033, 0.1223], ["N", "8f", 0.2354, 0.4021, 0.13]], "relaxed_in": "r²SCAN", "starting_structure": "a calculated one from the Materials Project"}, "ground_state": {"method": "r²SCAN", "program": "our DFT code", "energy_above_hull_meV_per_atom": 0, "magnetic_order": "none"}, "run_times": {"this_property": ["Our DFT code, r²SCAN single point with Bader charges (44 atoms, 80 k-points): 40 s on 16 vCPUs (AMD EPYC)."]}}